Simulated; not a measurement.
{"formula": "C16H20N2O2", "space_group": "P1", "property": "orbital make-up of the electronic states", "method": {"name": "r²SCAN+rVV10, with Löwdin's projections of the states", "program": "our DFT code", "known_error": "In our tests on 61 crystals, our DFT code and VASP agreed within 0.05 eV on a centre and 1 point on a share nine times in ten, but another choice of orbitals often changes a share by 10 to 60% of itself, and typically moves a centre by 0.1 eV, or by 0.3 for an early metal's d and 0.7 for a metal's p."}, "notes": ["Our DFT code projects the states on free atoms' orbitals, made orthogonal by Löwdin's method, and our own script averages over energy, so counts and shares are approximate.", "A shell's centre is the mean energy of the middle 80% of its filled states, over all its element's atoms, and its marks are the means around their 10% and 90% points. Its count includes its share of the bonds, so a formally empty shell has one too.", "What a shell has below the lowest energy that is counted, as in the 2s bands of N, O and F, is left out, so its count can be short.", "Energies are from the valence-band top, and states are counted down to −12 eV. A shell may have gaps between its marks, so its centre is a mean and needn't be a level. Weight in a distant band can pull a mark far out, and the centre too.", "The shares of the highest filled and the lowest empty state are means over any states that are degenerate with them. Those within 0.3 eV can differ, since a flatter band nearby can outweigh that state.", "The rest of the states lies in shells that aren't named, such as most elements' outer s, or in no orbital, as between the atoms.", "The remaining notes are on the crystal's structure and ground state.", "In a crystal of molecules, the gap in r²SCAN+rVV10 was typically 35 to 45% narrower than by G₀W₀ in our tests."], "values": {"filled_shells": {"C 2p": {"electrons_per_atom": 2.8, "centre_eV": -4.68, "lower_mark_eV": -8.8, "upper_mark_eV": -1.4}, "H 1s": {"electrons_per_atom": 0.7, "centre_eV": -4.96, "lower_mark_eV": -9.4, "upper_mark_eV": -2.3}, "O 2p": {"electrons_per_atom": 4.7, "centre_eV": -2.53, "lower_mark_eV": -6.0, "upper_mark_eV": -0.2}, "N 2p": {"electrons_per_atom": 3.3, "centre_eV": -4.61, "lower_mark_eV": -9.8, "upper_mark_eV": -0.2}}, "shares_within_0.3_eV_of_the_valence_band_top_percent": {"O 2p": 42, "N 2p": 27, "C 2p": 23, "H 1s": 5, "the rest": 2}, "shares_within_0.3_eV_of_the_conduction_band_bottom_percent": {"C 2p": 86, "H 1s": 4, "O 2p": 1, "N 2p": 1, "the rest": 8}, "shares_of_the_highest_filled_state_percent": {"O 2p": 43, "N 2p": 36, "C 2p": 13, "H 1s": 6, "the rest": 2}, "shares_of_the_lowest_empty_state_percent": {"C 2p": 82, "H 1s": 7, "O 2p": 1, "the rest": 10}}, "structure": {"cell": {"a": 7.316, "b": 7.354, "c": 13.308, "alpha": 89.7, "beta": 100.35, "gamma": 109.8}, "sites": [["C", "1a", 0, 0, 0], ["C", "1a", 0.0046, 0.449, 0.68], ["C", "1a", 0.0219, 0.2309, 0.541], ["C", "1a", 0.0276, 0.6121, 0.6065], ["C", "1a", 0.0311, 0.0288, 0.8901], ["C", "1a", 0.0598, 0.8339, 0.2683], ["C", "1a", 0.1022, 0.3077, 0.6519], ["C", "1a", 0.159, 0.9159, 0.8636], ["C", "1a", 0.1839, 0.427, 0.413], ["C", "1a", 0.2097, 0.5976, 0.3463], ["C", "1a", 0.253, 0.2177, 0.1323], ["C", "1a", 0.3181, 0.9501, 0.0498], ["C", "1a", 0.3548, 0.9718, 0.9396], ["C", "1a", 0.4228, 0.7431, 0.3768], ["C", "1a", 0.4324, 0.9972, 0.5055], ["C", "1a", 0.4562, 0.276, 0.1994], ["C", "1a", 0.4703, 0.8293, 0.4842], ["C", "1a", 0.4742, 0.0763, 0.6053], ["C", "1a", 0.4832, 0.5137, 0.9823], ["C", "1a", 0.5071, 0.51, 0.8813], ["C", "1a", 0.5101, 0.9941, 0.1262], ["C", "1a", 0.5514, 0.742, 0.5655], ["C", "1a", 0.5562, 0.9893, 0.6856], ["C", "1a", 0.5869, 0.4744, 0.1693], ["C", "1a", 0.5949, 0.8218, 0.665], ["C", "1a", 0.6159, 0.4726, 0.0606], ["C", "1a", 0.6635, 0.4631, 0.8566], ["C", "1a", 0.7338, 0.1677, 0.2771], ["C", "1a", 0.7726, 0.4263, 0.0352], ["C", "1a", 0.7959, 0.4209, 0.9338], ["C", "1a", 0.9529, 0.5278, 0.4955], ["C", "1a", 0.9618, 0.6846, 0.4203], ["H", "1a", 0.0662, 0.5098, 0.7586], ["H", "1a", 0.0762, 0.1864, 0.7016], ["H", "1a", 0.1044, 0.1835, 0.8816], ["H", "1a", 0.0938, 0.1364, 0.5162], ["H", "1a", 0.0778, 0.7607, 0.8661], ["H", "1a", 0.1121, 0.7939, 0.2031], ["H", "1a", 0.1537, 0.9802, 0.2988], ["H", "1a", 0.1832, 0.7036, 0.6151], ["H", "1a", 0.1872, 0.9405, 0.7858], ["H", "1a", 0.1939, 0.5365, 0.2689], ["H", "1a", 0.2626, 0.3815, 0.6619], ["H", "1a", 0.2357, 0.796, 0.0574], ["H", "1a", 0.362, 0.5508, 1.0018], ["H", "1a", 0.3709, 0.0697, 0.4444], ["H", "1a", 0.4043, 0.545, 0.8216], ["H", "1a", 0.441, 0.8814, 0.9267], ["H", "1a", 0.4441, 0.1224, 0.932], ["H", "1a", 0.4317, 0.2966, 0.2768], ["H", "1a", 0.4405, 0.857, 0.3226], ["H", "1a", 0.4434, 0.2072, 0.6195], ["H", "1a", 0.5244, 0.668, 0.367], ["H", "1a", 0.5176, 0.5803, 0.1815], ["H", "1a", 0.5828, 0.6123, 0.5494], ["H", "1a", 0.5903, 0.0519, 0.7633], ["H", "1a", 0.6602, 0.7536, 0.727], ["H", "1a", 0.682, 0.4595, 0.7776], ["H", "1a", 0.7291, 0.5162, 0.2219], ["H", "1a", 0.7252, 0.2526, 0.3417], ["H", "1a", 0.747, 0.0312, 0.3031], ["H", "1a", 0.794, 0.4433, 0.4872], ["H", "1a", 0.8655, 0.2456, 0.2458], ["H", "1a", 0.8788, 0.3944, 0.0941], ["H", "1a", 0.847, 0.3684, 0.6765], ["H", "1a", 0.8629, 0.149, 0.5299], ["H", "1a", 0.9184, 0.3839, 0.9157], ["H", "1a", 0.8876, 0.9832, 0.8384], ["H", "1a", 0.9165, 0.0844, 0.0234], ["H", "1a", 0.9205, 0.8472, 0.01], ["H", "1a", 0.9098, 0.8345, 0.2433], ["H", "1a", 0.9443, 0.7043, 0.6211], ["O", "1a", 0.1513, 0.3197, 0.1382], ["O", "1a", 0.2856, 0.3249, 0.4074], ["O", "1a", 0.6152, 0.8963, 0.1206], ["O", "1a", 0.8678, 0.7929, 0.4272], ["N", "1a", 0.0509, 0.3933, 0.4746], ["N", "1a", 0.0626, 0.6909, 0.3442], ["N", "1a", 0.1924, 0.0582, 0.069], ["N", "1a", 0.5529, 0.1322, 0.2013]], "relaxed_in": "r²SCAN+rVV10", "starting_structure": "a measured one from the Crystallography Open Database"}, "ground_state": {"method": "r²SCAN+rVV10", "program": "our DFT code", "energy_above_hull_meV_per_atom": 133, "magnetic_order": "none"}, "run_times": {"this_property": ["Our DFT code, r²SCAN+rVV10 single point with density of states (80 atoms, 48 k-points, 320-point k-mesh for the density of states): 10 min on 16 vCPUs (Intel Xeon)."]}}